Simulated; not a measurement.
{"formula": "Ca2MgAs2", "space_group": "Cmc2_1", "property": "Seebeck coefficient against doping and temperature", "of": {"carriers": "electrons"}, "method": {"name": "Boltzmann equation at a constant relaxation time, on r²SCAN's bands with spin–orbit coupling and without rVV10", "program": "The DFT code and BoltzTraP2 26.3.1", "known_error": "In our only tests with gaps over 1 eV in r²SCAN, on three oxides and TiCoSb, whose gaps reach 2.2 eV, it fell short of all 14 measured coefficients, typically by a third. Our checks add no k-points between the lines that a note describes, so a value can occasionally be off by several times what they show, above all where many bands cross near an edge, as in a supercell."}, "notes": ["Each mass is that of one parabolic band with as many electrons and the same conductivity or Seebeck coefficient.", "The values without an axis are for grains of all orientations side by side.", "While one sign of carrier conducts, the coefficient depends on how the relaxation time changes with energy, and not on its length. The second set of values has scattering in proportion to the density of states, which in doped crystals missed measurements by more, nearly always falling short, and sometimes had the wrong sign.", "Doping only moves the Fermi level in the static crystal's bands, which is crude at 10²¹ per cm³. Phonon drag and polarons are left out, and whether the crystal can be so doped or so heated isn't calculated.", "The remaining notes are on the crystal's structure and ground state.", "The gap in r²SCAN+rVV10 is typically 20 to 30% too narrow, by our tests."], "structure": {"cell": {"a": 4.284, "b": 16.198, "c": 7.205}, "sites": [["Ca", "4a", 0, 0.0345, 0], ["Ca", "4a", 0, 0.2013, 0.3364], ["Mg", "4a", 0, 0.4022, 0.157], ["As", "4a", 0, 0.1767, 0.7513], ["As", "4a", 0, 0.4383, 0.7918]], "relaxed_in": "r²SCAN+rVV10", "starting_structure": "a calculated one, made by putting other elements into a structure from the Materials Project or the Crystallography Open Database and relaxing it with the learned potential PET-OMat"}, "values": {"net_doping_per_cm3": [1e+18, 1e+19, 1e+20, 1e+21], "seebeck_coefficient_microvolt_per_K": {"300 K": [-412, -220, -73, -36], "600 K": [-504, -308, -134, -62], "900 K": [-567, -370, -189, -86]}, "seebeck_coefficient_with_scattering_by_density_of_states_microvolt_per_K": {"300 K": [-365, -177, -43, 14], "600 K": [-450, -255, -83, 24], "900 K": [-500, -303, -118, 15]}, "seebeck_coefficient_by_axis_microvolt_per_K": {"a": {"300 K": [-411, -220, -72, -31], "600 K": [-503, -307, -133, -56], "900 K": [-564, -367, -185, -77]}, "b": {"300 K": [-413, -222, -74, -19], "600 K": [-506, -310, -136, -36], "900 K": [-565, -368, -184, -61]}, "c": {"300 K": [-413, -221, -73, -62], "600 K": [-507, -312, -140, -97], "900 K": [-584, -388, -212, -127]}}, "conductivity_over_relaxation_time_1e18_per_ohm_m_s": {"300 K": [0.074, 0.73, 6.7, 41], "600 K": [0.069, 0.68, 6.4, 39], "900 K": [0.062, 0.62, 5.7, 36]}, "conductivity_over_relaxation_time_by_axis_1e18_per_ohm_m_s": {"a": {"300 K": [0.17, 1.6, 15, 83], "600 K": [0.15, 1.5, 14, 80], "900 K": [0.14, 1.4, 13, 75]}, "b": {"300 K": [0.028, 0.27, 2.6, 15], "600 K": [0.026, 0.26, 2.4, 14], "900 K": [0.024, 0.23, 2.2, 12]}, "c": {"300 K": [0.029, 0.29, 2.7, 23], "600 K": [0.028, 0.27, 2.6, 23], "900 K": [0.026, 0.26, 2.5, 22]}}, "undoped_seebeck_coefficient_microvolt_per_K": {"900 K": -401}, "undoped_seebeck_coefficient_with_scattering_by_density_of_states_microvolt_per_K": {"900 K": -728}, "undoped_seebeck_coefficient_by_axis_microvolt_per_K": {"a": {"900 K": -695}, "b": {"900 K": null}, "c": {"900 K": 62}}, "undoped_conductivity_over_relaxation_time_1e18_per_ohm_m_s": {"900 K": 0.00042}, "undoped_conductivity_over_relaxation_time_by_axis_1e18_per_ohm_m_s": {"a": {"900 K": 0.00078}, "b": {"900 K": 0.00023}, "c": {"900 K": 0.00026}}, "undoped_carriers_of_each_sign_per_cm3": {"900 K": 4900000000000000.0}, "fermi_level_above_the_conduction_band_bottom_eV": {"300 K": [-0.06, 0.01, 0.14, 0.45], "600 K": [-0.17, -0.05, 0.12, 0.43], "900 K": [-0.32, -0.13, 0.08, 0.4]}, "conductivity_mass_in_electron_masses": {"300 K": [0.38, 0.38, 0.42, 0.69], "600 K": [0.41, 0.41, 0.44, 0.73], "900 K": [0.45, 0.46, 0.49, 0.78]}, "seebeck_mass_in_electron_masses": {"300 K": [0.53, 0.53, 0.54, 1.2], "600 K": [0.54, 0.54, 0.56, 1.0], "900 K": [0.59, 0.59, 0.63, 1.0]}, "highest_power_factor_over_relaxation_time_1e10_W_per_m_K2_s": {"300 K": 5.1, "600 K": 15, "900 K": 27}, "doping_at_that_power_factor_per_cm3": {"300 K": 1e+21, "600 K": 1e+21, "900 K": 9e+20}, "seebeck_coefficient_at_that_power_factor_microvolt_per_K": {"300 K": -36, "600 K": -62, "900 K": -89}, "with_a_coefficient_of_at_least_100_microvolt_per_K": {"highest_power_factor_over_relaxation_time_1e10_W_per_m_K2_s": {"300 K": 4.2, "600 K": 11, "900 K": 26}, "doping_at_that_power_factor_per_cm3": {"300 K": 3e+19, "600 K": 1e+20, "900 K": 6e+20}, "seebeck_coefficient_at_that_power_factor_microvolt_per_K": {"300 K": -134, "600 K": -132, "900 K": -101}}, "gap_of_these_bands_eV": 1.54}, "ground_state": {"method": "r²SCAN+rVV10", "program": "dft", "energy_above_hull_meV_per_atom": 0, "magnetic_order": "none"}, "notes_on_the_results": {"notes": ["The bands have a gap of 1.54 eV, against a gap of 1.62 eV without spin–orbit coupling.", "Within 0.3 eV of their bottom, the conduction bands have minima at the zone-boundary point k = (0, 1, 0) (one valley). Here k is in the reciprocal axes of the conventional cell. Valleys with a barrier of under 15 meV between them count as one. Where two bands cross, the interpolation can make the crossing look like a valley.", "The sums count the calculated bands' states within 1.2 eV of the band edges, with BoltzTraP2's limit on the Fermi function's argument (fd._FD_XMAX) set to 60. For the second set, our script finds the mean squared velocity at each energy in bins of 0.005 meV, on up to eight randomly shifted k-meshes.", "BoltzTraP2 interpolated the bands from 380 k-points that symmetry leaves distinct, and misses further points near the edges by about 2 meV. The crystal's lattice planes lie up to 8.1 Å apart, so each k-point near a band edge was put on a line of 12 across the zone, at right angles to those planes. As a check, the sums were repeated with lines of half as many, and with a Fourier series that is smoother from one line to the next, each time with other random shifts. That changes the given tables of Seebeck coefficients and conductivities by 3% or less, with a coefficient's size taken as at least 86 μV/K and at most 500. Any that it changes by over 5%, or doesn't give, is null, as is an axis's coefficient wherever its conductivity is. So is any mass or power factor that rests on one, or itself changes by over 10%, or whose best doping isn't settled.", "The undoped values hang on the gap, and the coefficient above all on the assumption that electrons and holes have the same relaxation time. At 900 K they hold only for a perfect crystal, since a real one's defects can outnumber so few carriers. At 300 and 600 K so few carriers cross the gap that they aren't given.", "The highest power factor is sought among the dopings of 10¹⁷ to 10²¹ per cm³ that give the coefficient the carriers' own sign, and leave the Fermi level within 0.5 eV of the gap. At 300 K it is still rising at one of those limits. At 300, 600 and 900 K its coefficient is under 100 μV/K in size, so the carriers' own conduction of heat would leave a poor thermoelectric."]}, "run_times": {"this_property": ["r²SCAN single point, 2 runs (10 atoms): 10 s (48 k-points) and 23 s (162 k-points) on 4 vCPUs (AMD EPYC).", "r²SCAN single point with band energies, 4 runs (10 atoms, 48 k-points): from 9 s (bands at 7 k-points) to 32 s (bands at 67 k-points) on 4 vCPUs (AMD EPYC), summing to 66 s.", "r²SCAN+SOC single point with band energies, 3 runs (10 atoms, 48 k-points): from 30 s (bands at 86 k-points) to 57 s (bands at 76 k-points) on 16 vCPUs, summing to 2.0 min.", "r²SCAN+SOC single point with band energies (10 atoms, 48 k-points, bands at 216 k-points): 3.8 min on 16 vCPUs (Intel Xeon).", "BoltzTraP2, band interpolation and Boltzmann transport, 3 runs (10 atoms, 22 bands): from 18 s (380 irreducible k-points) to 20 s (278 irreducible k-points) on 4 vCPUs (AMD EPYC), summing to 56 s.", "BoltzTraP2, band interpolation and search for valleys (10 atoms, 22 bands, 170 irreducible k-points): 4 s on 4 vCPUs (AMD EPYC).", "Together these used 1.7 vCPU-hours."]}}